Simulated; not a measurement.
{"formula": "Cu2AuPSe4", "space_group": "I-42m", "property": "refractive index and optical absorption", "method": {"name": "r²SCAN by independent particles, moved to HSE06's gap, without excitons, local fields, phonons or spin–orbit coupling", "program": "dft"}, "notes": ["Optical spectrum by independent particles, in the DFT code with r²SCAN, without excitons, local fields, phonons or spin–orbit coupling. Every transition is moved up by 0.66 eV, which makes the least direct gap 0.74 eV, as in HSE06. That is also its band gap.", "The remaining notes are on the crystal's structure and ground state.", "The ground state's two gaps alone don't show whether spin–orbit coupling has inverted the bands.", "r²SCAN puts Cu's and Ag's filled d levels too high, so such a compound's gap is typically 0.6 to 1.1 eV too narrow, and can close."], "caution": "Some of these results are doubtful; see the notes after them.", "values": {"refractive_index_at_589_nm": null, "onset_of_direct_absorption_at_1_per_μm_eV": null}, "structure": {"cell": {"a": 5.71, "c": 10.594}, "sites": [["Cu", "4d", 0, 0.5, 0.25], ["Au", "2a", 0, 0, 0], ["P", "2b", 0, 0, 0.5], ["Se", "8i", 0.2255, 0.2255, 0.3706]], "relaxed_in": "r²SCAN", "starting_structure": "a calculated one from the Alexandria database"}, "ground_state": {"method": "r²SCAN", "program": "dft", "energy_above_hull_meV_per_atom": 58, "magnetic_order": "none"}, "notes_on_the_results": {"notes": ["The unshifted direct gap is under 0.15 eV. The dipoles grow as one over that gap, and a shift doesn't shrink them, so the absorption near the edge can be far too high. So none of the figures in these notes is given as a value.", "The transition across r²SCAN's least direct gap, at Γ, is allowed: its Kane energy 2|p|²/m is 1.78 eV, as a mean over polarisations (0.00 across c and 5.3 along c).", "Averaged over polarisations, absorption reaches 1 per μm (10⁴ cm⁻¹) at 0.76 eV, which is 0.02 eV above the band gap of 0.74 eV, and 10 per μm at 1.60 eV. At 589 nm (2.10 eV) it is 44 per μm.", "Some polarisation reaches 1 per μm at 0.74 eV, and at 0.91 eV all of them do, a spread of 0.17 eV. By axis, it is first reached at 0.91 eV across c and 0.74 eV along c.", "Up to 8 eV, the mean ε₂ has peaks of 16 at 2.0 eV, 14 at 3.3 eV and 7.8 at 7.0 eV.", "With the ions held, the mean permittivity is 12.95 in the static limit, for a long-wave index of 3.60 and a birefringence of 0.031. At 589 nm the mean refractive index is 3.22 (3.27 across c and 3.12 along c), with a birefringence of 0.152. That photon's energy lies above the direct gap, so the index there is the real part of a complex one, and can change fast with the wavelength. The mean index doesn't rise from 656 nm to 486, where it is 4.75 and 3.08, so it has no Abbe number.", "Sunlight (AM1.5G) offers 58.3 mA/cm² above the band gap of 0.74 eV, of which a film 500 nm thick on a mirror, with no reflection at its front, absorbs 55.8. With only the radiative loss of a perfect absorber with that gap, the film's efficiency would be 23.7%.", "The shift exceeds the gap that it corrects, so the strength of the absorption near the edge is uncertain. Local fields, which are strong in a molecule or a molecular ion, would lower the index most along its bonds, and can halve the birefringence. If p, d or f levels of Au form a band edge, spin–orbit coupling mixes them, which can shrink the spread between polarisations."], "on_the_method": {"known_error": "Our tests don't cover a spectrum that fails its checks."}}, "run_times": {"this_property": ["HSE06 single point with band energies, 2 runs (8 atoms, 5×5×5 k-mesh): 37 s (bands at 2 k-points) and 42 s (bands at 3 k-points) on 16 vCPUs (AMD EPYC).", "HSE06 single point (8 atoms, 5×5×5 k-mesh): 47 s on 16 vCPUs (AMD EPYC).", "r²SCAN single point with independent-particle optics, 2 runs (8 atoms, 392 k-points): 32 s (1 k-point for the optics, 11 empty bands) and 5.5 min (34 empty bands) on 4 vCPUs (AMD EPYC).", "Together these used 58 vCPU-minutes."]}}